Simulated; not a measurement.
{"formula": "Pt5Se4", "space_group": "P2_1/c", "property": "formation and cohesive energy", "units": {"formation energy": "eV per atom", "cohesive energy": "eV per atom"}, "notes": ["The measured volume is a single paper's, mostly at room temperature, and other papers' can differ from it by 1 or 2%.", "These energies are for 0 K, without zero-point motion, and without spin–orbit coupling unless their method names it.", "The starting structure is a measured one from the Crystallography Open Database, with 18 atoms in the primitive cell.", "A method without structure_from relaxed the crystal itself. Its time sums all of its runs on this crystal, with any search of magnetic orders. A method with structure_from starts from that ground state, whose runs its time leaves out, and so does one with relaxed_again_from, which then relaxes the crystal by its own method. Runs on elements and free atoms, which many crystals share, are mostly left out too. Machines differ, so like runs' times can differ severalfold. K-points are counted before symmetry."], "calculated": {"learned potentials": [{"method": "MACE-MPA-0 (a learned potential that was trained on PBE), at its own relaxed structure and not DFT's", "program": "UPET 0.3.1; MACE 0.3.16; ASE 3.30", "values": {"formation energy": -0.311}, "vCPU_hours": 0.28, "longest_run": "The learned potentials MACE-MPA-0, PET-MAD, PET-OMat and PET-OMATPES, relaxation in each (1 atom): 28 s on 4 vCPUs (AMD EPYC)", "time_is_shared_with": ["PET-MAD", "PET-OMATPES", "PET-OMat"]}, {"method": "PET-MAD (a learned potential that was trained on r²SCAN), at its own relaxed structure and not DFT's", "program": "UPET 0.3.1; MACE 0.3.16; ASE 3.30", "values": {"formation energy": -0.373}, "vCPU_hours": 0.28, "longest_run": "The learned potentials MACE-MPA-0, PET-MAD, PET-OMat and PET-OMATPES, relaxation in each (1 atom): 28 s on 4 vCPUs (AMD EPYC)", "time_is_shared_with": ["PET-OMATPES", "PET-OMat", "MACE-MPA-0"]}, {"method": "PET-OMat (a learned potential that was trained on PBE), at its own relaxed structure and not DFT's", "program": "UPET 0.3.1; MACE 0.3.16; ASE 3.30", "values": {"formation energy": -0.313}, "vCPU_hours": 0.28, "longest_run": "The learned potentials MACE-MPA-0, PET-MAD, PET-OMat and PET-OMATPES, relaxation in each (1 atom): 28 s on 4 vCPUs (AMD EPYC)", "time_is_shared_with": ["PET-MAD", "PET-OMATPES", "MACE-MPA-0"]}, {"method": "PET-OMATPES (a learned potential that was trained on r²SCAN), at its own relaxed structure and not DFT's", "program": "UPET 0.3.1; MACE 0.3.16; ASE 3.30", "values": {"formation energy": -0.373}, "vCPU_hours": 0.28, "longest_run": "The learned potentials MACE-MPA-0, PET-MAD, PET-OMat and PET-OMATPES, relaxation in each (1 atom): 28 s on 4 vCPUs (AMD EPYC)", "time_is_shared_with": ["PET-MAD", "PET-OMat", "MACE-MPA-0"]}], "the local density approximation": [{"method": "LDA", "program": "our DFT code", "notes": ["Its PAW files were made for PBE, and in tests two programs' LDA formation energies typically differed by 0.01 eV per atom, and by 0.02 in oxides."], "values": {"formation energy": -0.335}, "volume_above_measured_percent": -1.9, "vCPU_hours": 0.73, "longest_run": "Our DFT code, LDA single point with band energies (18 atoms, 150 k-points, bands at 213 k-points): 49 s on 16 vCPUs (Intel Xeon)"}], "GGAs": [{"method": "AM05", "program": "VASP 6.6.1", "values": {"formation energy": -0.299}, "volume_above_measured_percent": -0.1}, {"method": "BLYP", "program": "our DFT code", "values": {"formation energy": -0.312}, "volume_above_measured_percent": 11.9, "vCPU_hours": 0.63, "longest_run": "Our DFT code, BLYP single point with band energies (18 atoms, 120 k-points, bands at 190 k-points): 51 s on 16 vCPUs (Intel Xeon)"}, {"method": "PBE", "program": "VASP 6.6.1", "values": {"formation energy": -0.308}, "volume_above_measured_percent": 4.6}, {"method": "PBE", "program": "our DFT code", "values": {"formation energy": -0.309}, "volume_above_measured_percent": 4.6, "vCPU_hours": 0.38, "longest_run": "Our DFT code, PBE relaxation (18 atoms, 120 k-points, 5 steps): 21 s on 16 vCPUs (AMD EPYC)"}, {"method": "PBEsol", "program": "our DFT code", "values": {"formation energy": -0.323}, "volume_above_measured_percent": 0.1, "vCPU_hours": 0.58, "longest_run": "Our DFT code, PBEsol relaxation (18 atoms, 120 k-points, 6 steps): 39 s on 16 vCPUs (Intel Xeon)"}, {"method": "PBEsol", "program": "VASP 6.6.1", "values": {"formation energy": -0.318}, "volume_above_measured_percent": 0.2}, {"method": "revPBE", "program": "our DFT code", "values": {"formation energy": -0.261}, "volume_above_measured_percent": 6.2, "vCPU_hours": 0.5, "longest_run": "Our DFT code, revPBE relaxation (18 atoms, 120 k-points, 6 steps): 29 s on 16 vCPUs (AMD EPYC)"}, {"method": "RPBE", "program": "our DFT code", "values": {"formation energy": -0.248}, "volume_above_measured_percent": 6.9, "vCPU_hours": 0.49, "longest_run": "Our DFT code, RPBE relaxation (18 atoms, 120 k-points, 6 steps): 42 s on 16 vCPUs (Intel Xeon)"}], "GGAs with dispersion forces": [{"method": "BEEF-vdW", "program": "VASP 6.6.1", "values": {"formation energy": -0.266}, "volume_above_measured_percent": 7.5, "notes_on_the_results": {"notes": ["Its formation energy is from fcc Pt (space group Fm-3m, ferromagnetic in BEEF-vdW, unlike the real metal) and trigonal Se (space group P3_121)."]}}, {"method": "optB86b-vdW", "program": "VASP 6.6.1", "values": {"formation energy": -0.288}, "volume_above_measured_percent": 2.9}, {"method": "optB88-vdW", "program": "VASP 6.6.1", "values": {"formation energy": -0.305}, "volume_above_measured_percent": 5.4}, {"method": "PBE+D3", "program": "our DFT code", "values": {"formation energy": -0.291}, "volume_above_measured_percent": 1.0, "vCPU_hours": 0.57, "longest_run": "Our DFT code, PBE+D3 relaxation (18 atoms, 120 k-points, 5 steps): 35 s on 16 vCPUs (Intel Xeon)"}, {"method": "rev-vdW-DF2", "program": "VASP 6.6.1", "values": {"formation energy": -0.295}, "volume_above_measured_percent": 3.1}, {"method": "revPBE+D3", "program": "our DFT code", "values": {"formation energy": -0.266}, "volume_above_measured_percent": -0.7, "vCPU_hours": 0.59, "longest_run": "Our DFT code, revPBE+D3 single point (18 atoms, 120 k-points, spin-polarised, light settings): 32 s on 16 vCPUs (Intel Xeon)"}, {"method": "rVV10", "program": "VASP 6.6.1", "values": {"formation energy": -0.277}, "volume_above_measured_percent": 8.8}, {"method": "vdW-DF-cx", "program": "VASP 6.6.1", "values": {"formation energy": -0.28}, "volume_above_measured_percent": 1.3}, {"method": "vdW-DF2", "program": "VASP 6.6.1", "values": {"formation energy": -0.31}, "volume_above_measured_percent": 17.3}, {"method": "vdW-DF3-opt2", "program": "VASP 6.6.1", "values": {"formation energy": -0.298}, "volume_above_measured_percent": 2.8}, {"method": "BEEF-vdW, with its ensemble's spread", "program": "VASP 6.6.1", "relaxed_again_from": "r²SCAN", "uncertainty_of_the_calculation": {"formation energy": 0.08}, "values": {"formation energy": -0.266}}], "meta-GGAs": [{"method": "LAK", "program": "VASP 6.6.1", "notes": ["Its formation energy is from fcc Pt (space group Fm-3m, ferromagnetic in LAK, unlike the real metal) and trigonal Se (space group P3_121)."], "values": {"formation energy": -0.363}, "volume_above_measured_percent": 8.0}, {"method": "MS2", "program": "VASP 6.6.1", "values": {"formation energy": -0.274}, "volume_above_measured_percent": -0.1}, {"method": "OFR2", "program": "VASP 6.6.1", "notes": ["In our tests this functional took one or more elements, which it isn't run on, to energies that seem too low by over 0.1 eV per atom. A compound could do the same."], "values": {"formation energy": -0.355}, "volume_above_measured_percent": 0.9}, {"method": "revTPSS", "program": "VASP 6.6.1", "notes": ["In our tests this functional took one or more elements, which it isn't run on, to energies that seem too low by over 0.1 eV per atom. A compound could do the same."], "values": {"formation energy": -0.2}, "volume_above_measured_percent": 0.9}, {"method": "r²SCAN", "program": "our DFT code", "values": {"formation energy": -0.375, "cohesive energy": 4.65}, "volume_above_measured_percent": 2.3, "vCPU_hours": 0.66, "H100_GPU_hours": 0.00088, "longest_run": "Our DFT code, r²SCAN single point with band energies (18 atoms, 144 k-points, bands at 213 k-points): 2.4 min on 4 vCPUs (Intel Xeon Platinum 8259CL)"}, {"method": "r²SCAN", "program": "VASP 6.6.1", "values": {"formation energy": -0.378, "cohesive energy": 4.64}, "volume_above_measured_percent": 2.2}, {"method": "r²SCAN+D3", "program": "our DFT code", "values": {"formation energy": -0.369}, "volume_above_measured_percent": 0.7, "vCPU_hours": 0.45, "longest_run": "Our DFT code, r²SCAN+D3 single point with band energies (18 atoms, 144 k-points, bands at 213 k-points): 25 s on 16 vCPUs (AMD EPYC)"}, {"method": "r²SCAN+D4", "program": "our DFT code", "values": {"formation energy": -0.375}, "volume_above_measured_percent": 1.3, "vCPU_hours": 0.7, "longest_run": "Our DFT code, r²SCAN+D4 single point (18 atoms, 288 k-points): 55 s on 16 vCPUs (Intel Xeon)"}, {"method": "r²SCAN+rVV10", "program": "our DFT code", "values": {"formation energy": -0.362, "cohesive energy": 4.96}, "volume_above_measured_percent": 1.0, "vCPU_hours": 0.66, "longest_run": "Our DFT code, r²SCAN+rVV10 relaxation (18 atoms, 120 k-points, 5 steps): 37 s on 16 vCPUs (AMD EPYC)"}, {"method": "r²SCAN-L", "program": "VASP 6.6.1", "notes": ["In our tests this functional took one or more elements, which it isn't run on, to energies that seem too low by over 0.1 eV per atom. A compound could do the same."], "values": {"formation energy": -0.334}, "volume_above_measured_percent": 5.0}, {"method": "SCAN", "program": "VASP 6.6.1", "notes": ["Its formation energy is from fcc Pt (space group Fm-3m, ferromagnetic in SCAN, unlike the real metal) and trigonal Se (space group P3_121)."], "values": {"formation energy": -0.444}, "volume_above_measured_percent": 0.0}, {"method": "r²SCAN+rVV10, corrected for spin–orbit coupling", "program": "our DFT code", "structure_from": "r²SCAN+rVV10", "spin_orbit_shift_from": {"formation energy": "r²SCAN+rVV10+SOC in our DFT code", "cohesive energy": "r²SCAN+rVV10+SOC in our DFT code"}, "values": {"formation energy": -0.337}, "vCPU_hours": 0.78, "longest_run": "Our DFT code, r²SCAN+rVV10+SOC single point with density of states (18 atoms, 60 k-points, 480-point k-mesh for the density of states): 2.9 min on 16 vCPUs (Intel Xeon)"}, {"method": "r²SCAN, corrected for spin–orbit coupling", "program": "our DFT code", "structure_from": "r²SCAN", "spin_orbit_shift_from": {"formation energy": "r²SCAN+SOC in our DFT code", "cohesive energy": "r²SCAN+SOC in our DFT code"}, "values": {"formation energy": -0.349}, "H100_GPU_hours": 0.0014, "longest_run": "Our DFT code, r²SCAN+SOC single point with density of states (18 atoms, 60 k-points, 480-point k-mesh for the density of states): 5 s on one H100 GPU"}], "hybrid functionals": [{"method": "B3LYP", "program": "our DFT code", "values": {"formation energy": -0.406}, "volume_above_measured_percent": 7.3, "vCPU_hours": 14, "longest_run": "Our DFT code, B3LYP relaxation (18 atoms, 36 k-points, 6 steps): 21 min on 16 vCPUs (AMD EPYC)", "notes_on_the_results": {"notes": ["Its formation energy is from fcc Pt (space group Fm-3m, ferromagnetic in the lowest state that our search found in B3LYP, unlike the real metal) and trigonal Se (space group P3_121)."]}}, {"method": "HSE06", "program": "our DFT code", "values": {"formation energy": -0.425}, "volume_above_measured_percent": 0.8, "vCPU_hours": 11, "longest_run": "Our DFT code, HSE06 relaxation (18 atoms, 36 k-points, 5 steps): 11 min on 16 vCPUs (AMD EPYC)", "notes_on_the_results": {"notes": ["Its formation energy is from fcc Pt (space group Fm-3m, ferromagnetic in the lowest state that our search found in HSE06, unlike the real metal; the moments lower it by about 40 meV per atom) and trigonal Se (space group P3_121)."]}}, {"method": "HSE06", "program": "VASP 6.6.1", "values": {"formation energy": -0.435}, "volume_above_measured_percent": 0.9, "notes_on_the_results": {"notes": ["Its formation energy is from fcc Pt (space group Fm-3m, ferromagnetic in the lowest state that our search found in HSE06, unlike the real metal; the moments lower it by about 40 meV per atom) and trigonal Se (space group P3_121)."]}}, {"method": "HSE06+D3", "program": "our DFT code", "values": {"formation energy": -0.404}, "volume_above_measured_percent": -3.2, "vCPU_hours": 9.1, "longest_run": "Our DFT code, HSE06+D3 relaxation (18 atoms, 36 k-points, 6 steps): 9.8 min on 16 vCPUs (AMD EPYC)", "notes_on_the_results": {"notes": ["Its formation energy is from fcc Pt (space group Fm-3m, ferromagnetic in the lowest state that our search found in HSE06+D3, unlike the real metal; the moments lower it by about 40 meV per atom) and trigonal Se (space group P3_121)."]}}, {"method": "HSEsol", "program": "our DFT code", "values": {"formation energy": -0.456}, "volume_above_measured_percent": -1.7, "vCPU_hours": 14, "longest_run": "Our DFT code, HSEsol relaxation (18 atoms, 36 k-points, 6 steps): 24 min on 16 vCPUs (Intel Xeon)", "notes_on_the_results": {"notes": ["Its formation energy is from fcc Pt (space group Fm-3m, ferromagnetic in the lowest state that our search found in HSEsol, unlike the real metal) and trigonal Se (space group P3_121)."]}}, {"method": "PBE0", "program": "our DFT code", "values": {"formation energy": -0.43}, "volume_above_measured_percent": 0.9, "vCPU_hours": 16, "longest_run": "Our DFT code, PBE0 relaxation (18 atoms, 36 k-points, 5 steps): 14 min on 16 vCPUs (AMD EPYC)", "notes_on_the_results": {"notes": ["Its formation energy is from fcc Pt (space group Fm-3m, ferromagnetic in the lowest state that our search found in PBE0, unlike the real metal) and trigonal Se (space group P3_121)."]}}, {"method": "r²SCANh", "program": "our DFT code", "values": {"formation energy": -0.419}, "volume_above_measured_percent": 1.2, "vCPU_hours": 12, "longest_run": "Our DFT code, r²SCANh relaxation (18 atoms, 36 k-points, 5 steps): 13 min on 16 vCPUs (AMD EPYC)", "notes_on_the_results": {"notes": ["Its formation energy is from fcc Pt (space group Fm-3m, ferromagnetic in the lowest state that our search found in r²SCANh, unlike the real metal) and trigonal Se (space group P3_121)."]}}, {"method": "HSE06, corrected for spin–orbit coupling", "program": "our DFT code", "structure_from": "HSE06", "spin_orbit_shift_from": {"formation energy": "r²SCAN+SOC in our DFT code"}, "values": {"formation energy": -0.4}, "vCPU_hours": 0.34, "longest_run": "Our DFT code, r²SCAN+SOC single point with density of states (18 atoms, 60 k-points, 480-point k-mesh for the density of states): 76 s on 16 vCPUs (AMD EPYC)", "notes_on_the_results": {"notes": ["Its formation energy is from fcc Pt (space group Fm-3m, ferromagnetic in the lowest state that our search found in HSE06, unlike the real metal; the moments lower it by about 40 meV per atom) and trigonal Se (space group P3_121)."]}}], "the RPA": [{"method": "RPA", "program": "VASP 6.6.1", "structure_from": "r²SCAN", "uncertainty_of_the_calculation": {"formation energy": 0.03, "cohesive energy": 0.15}, "notes": ["The RPA's orbitals, r²SCAN's and not PBEsol's, were chosen here partly because they matched measured energies and volumes slightly better, in tests that may have included this crystal."], "values": {"formation energy": -0.33, "cohesive energy": 4.49}}]}, "without_a_value": [{"methods": ["r²SCAN in ABINIT"], "why": "It gave no result. Our own script stopped ABINIT's run of band energies, because its log had been silent for 30 minutes. But ABINIT logs only the first k-point of such a run, so it was probably still working. That is listed as an error, though the stop was ours."}, {"methods": ["AFQMC on cohesion, on r²SCAN in our DFT code"], "why": "Our set-up doesn't run it: As it's set up here, AFQMC walks closed shells at one k-point, so it takes only an insulator without moments, and this crystal isn't one."}, {"methods": ["diffusion Monte Carlo on cohesion, on r²SCAN in our DFT code"], "why": "Our set-up doesn't run it: As it's set up here, diffusion Monte Carlo takes only an insulator without moments, and this crystal isn't one."}]}